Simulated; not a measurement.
{"formula": "LiSn(CO3)(PO4)", "space_group": "P2_1/m", "property": "Bader charges", "method": {"name": "r²SCAN, with Bader's analysis of the density", "program": "our DFT code", "known_error": "In our tests on over 100 crystals, our DFT code's and VASP's mean charges of an element differed by 0.01 e in the median, and by about 0.3 e at most, in perchlorates, where our DFT code's match a calculation with all the electrons."}, "notes": ["Sites are numbered by element in the order of the structure's list, and are given only where an element's atoms differ by 0.05 e or more.", "A Bader charge is not an oxidation state: in a salt it's usually smaller, and in an alloy it also counts how the atoms share the space.", "Our own script averages the atoms' charges, and gives any maximum of the density on a bond between two like atoms of a non-metal or metalloid to those atoms.", "The values leave out spin–orbit coupling.", "The remaining notes are on the crystal's structure and ground state.", "The gap in r²SCAN is typically 20 to 30% too narrow, by our tests."], "caution": "The crystal's structure or ground state is in some doubt; see the notes after the results.", "structure": {"cell": {"a": 5.012, "b": 6.457, "c": 8.599, "beta": 95.2}, "sites": [["Li", "2e", 0.1554, 0.25, 0.1025], ["Sn", "2e", 0.7805, 0.25, 0.6769], ["C", "2e", 0.6169, 0.25, 0.9466], ["P", "2e", 0.2577, 0.25, 0.4162], ["O", "2e", 0.1078, 0.25, 0.5614], ["O", "2e", 0.4641, 0.25, 0.8149], ["O", "2e", 0.5585, 0.25, 0.4685], ["O", "2e", 0.5327, 0.25, 0.0763], ["O", "2e", 0.8785, 0.25, 0.9238], ["O", "4f", 0.1848, 0.0654, 0.3067]], "relaxed_in": "r²SCAN", "starting_structure": "a calculated one from the Materials Project"}, "values": {"mean_charges_e": {"Li": 0.92, "Sn": 2.71, "C": 2.32, "P": 3.91, "O": -1.41}, "charges_of_unlike_sites_e": {"O1": -1.51, "O2": -1.23, "O3": -1.5, "O4": -1.31, "O5": -1.27, "O6": -1.52}, "mean_basin_volumes_Å3": {"Li": 3.6, "Sn": 10.0, "C": 3.4, "P": 2.7, "O": 16.8}}, "ground_state": {"method": "r²SCAN", "program": "our DFT code", "energy_above_hull_meV_per_atom": 48, "magnetic_order": "none"}, "notes_on_the_results": {"notes": ["The remaining notes are on the crystal's structure and ground state.", "The crystal's relaxation moved far from the starting structure.", "Learned potentials relaxed some other structures of this formula and put them higher, and DFT didn't calculate them, so one may still be lower."]}, "run_times": {"this_property": ["Our DFT code, r²SCAN single point with Bader charges (22 atoms, 144 k-points): 23 s on 16 vCPUs (Intel Xeon)."]}}